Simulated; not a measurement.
{"formula": "Y2PtAuGa4", "space_group": "Amm2", "property": "plasma frequency and Fermi velocity", "method": {"name": "r²SCAN", "program": "The DFT code and BoltzTraP2 26.3.1", "known_error": "In our tests on 28 metals, its plasma frequencies missed the measured ones by 13% in the median and were mostly too high, most of all in the magnets Fe and FeSn, at 1.7 and 2.6 times the measured."}, "notes": ["BoltzTraP2 interpolated the bands from 240 irreducible k-points. The sums over the Fermi surface are at 300 K, without spin–orbit coupling. The plasma frequency is Drude's, unscreened. All electrons are taken to have one mean free path λ, which isn't calculated. Correlations that make electrons heavier are left out."], "values": {"plasma_frequency_eV": 3.52, "rms_fermi_velocity_1e5_m_per_s": 6.09, "resistivity_times_mean_free_path_1e-16_ohm_m2": 26.0, "lowest_plasma_frequency_eV": 2.76, "highest_plasma_frequency_eV": 4.06, "resistivity_times_mean_free_path_along_best_axis_1e-16_ohm_m2": 18.9, "resistivity_times_mean_free_path_along_worst_axis_1e-16_ohm_m2": 38.5}, "structure": {"cell": {"a": 6.606, "b": 4.422, "c": 10.179}, "sites": [["Y", "2a", 0, 0, 0], ["Y", "2b", 0.5, 0, 0.1761], ["Pt", "2a", 0, 0, 0.2894], ["Au", "2b", 0.5, 0, 0.8848], ["Ga", "4c", 0.1941, 0, 0.7125], ["Ga", "4c", 0.2984, 0, 0.4615]], "relaxed_in": "r²SCAN", "starting_structure": "a calculated one from the Open Quantum Materials Database"}, "ground_state": {"method": "r²SCAN", "program": "dft", "energy_above_hull_meV_per_atom": 0, "magnetic_order": "none"}, "notes_on_the_results": {"notes": ["The plasma frequency is 4.06 eV along b, 3.60 along c and 2.76 along a, with a root mean square of 3.52. On their own k-mesh, these sums have 0.24 states per eV and atom at the Fermi level.", "The resistivity times λ is 18.9 × 10⁻¹⁶ Ω m² along b, 27.5 along c and 38.5 along a, with a harmonic mean of 26.0."]}, "run_times": {"this_property": ["r²SCAN single point with band energies (8 atoms, 288 k-points, bands at 108 k-points): 28 s on 4 vCPUs (AMD EPYC).", "r²SCAN single point with band energies, 2 runs (8 atoms, 288 k-points): 14 s (bands at 240 k-points) and 19 s (bands at 320 k-points) on 16 vCPUs (AMD EPYC).", "BoltzTraP2, band interpolation and Boltzmann transport, 2 runs (8 atoms, 5 bands): 8 s (108 irreducible k-points) and 8 s (240 irreducible k-points) on 4 vCPUs (Intel Xeon).", "Together these used 12 vCPU-minutes."]}}